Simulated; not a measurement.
{"formula": "NdOs4P12", "space_group": "Im-3", "property": "electric field gradients and quadrupole couplings", "method": {"name": "r²SCAN", "program": "our DFT code", "known_error": "These runs use's own PAW data, which differ from the ground state's."}, "notes": ["The gradients are for atoms at rest. Vzz is the tensor's principal value of largest size. A coupling is the size of eQVzz/h, for the isotope's tabulated quadrupole moment Q (Stone, IAEA, INDC(NDS)-0833, 2021).", "Spin–orbit coupling is left out, which can move the gradients at and beside Os. In our tests it moved some heavy elements' by next to nothing, and Bi's in Bi₂Se₃ by over half.", "We haven't compared a gradient at Os with measurement, so the known error doesn't cover it.", "In our tests on five metals of lanthanides with 4f in the core, each relaxed in both codes, our DFT code's and VASP's gradients at atoms other than the lanthanide and Pt differed by up to a quarter, and small ones and their asymmetries by more.", "Any hyperfine field from the 4f moments of Nd is left out.", "The remaining notes are on the crystal's structure and ground state.", "Nd is calculated as trivalent, with its 4f electrons held in the core, so their moment and levels are left out. Its PAW file is pslibrary's, regenerated with an added f projector that was set by agreement with VASP.", "The ground state's values with spin–orbit coupling are our DFT code's without it, plus the changes that VASP finds in r²SCAN, since our DFT code can't add it with our PAW files that hold 4f electrons in the core."], "caution": "Some of these results are doubtful; see the notes after them.", "values": {"sites": {"Nd": {"Vzz_1e21_V_per_m2": 0.0}, "Os": {"Vzz_1e21_V_per_m2": 19.7, "asymmetry": 0.0, "Vzz_axis": "along ⟨111⟩", "isotope": "189Os", "quadrupole_coupling_size_MHz": 410, "highest_NQR_line_MHz": 205}, "P": {"Vzz_1e21_V_per_m2": -5.76, "asymmetry": 0.59}}}, "structure": {"cell": {"a": 8.099}, "sites": [["Nd", "2a", 0, 0, 0], ["Os", "8c", 0.25, 0.25, 0.25], ["P", "24g", 0, 0.1431, 0.357]], "relaxed_in": "r²SCAN", "starting_structure": "a calculated one from the Materials Project"}, "ground_state": {"method": "r²SCAN", "program": "our DFT code", "energy_above_hull_meV_per_atom": 15, "magnetic_order_without_4f_moments": "none"}, "notes_on_the_results": {"notes": ["Among the atoms of Os, Vzz lies along 4 different directions.", "By Löwdin's projections in our DFT code, Os's d orbitals hold 7.21 electrons, and dxy + dx²−y² − (dxz + dyz)/2 − dz² is −0.02, with z along the axis of Vzz. These counts move charge from anions to cations, so they compare only between sites with like neighbours, and to about 0.03 electron. A positive imbalance makes Vzz more positive, but uneven p orbitals, which aren't counted, often outweigh it.", "At P, a coarser mesh of k-points may change the gradient by up to a quarter, or by 0.04 × 10²¹ V/m² where it is small."]}, "run_times": {"this_property": ["Our DFT code, r²SCAN single point with electric field gradients (17 atoms, 9×9×9 k-mesh): 41 s on 4 vCPUs (Intel Xeon).", "Our DFT code, r²SCAN single point with electric field gradients on a coarser k-mesh as a check (17 atoms, 7×7×7 k-mesh): 20 s on 4 vCPUs (Intel Xeon).", "Our DFT code, r²SCAN single point (17 atoms, 7×7×7 k-mesh): 17 s on 4 vCPUs (AMD EPYC).", "Together these used 5.2 vCPU-minutes."]}}